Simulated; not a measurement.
{"formula": "NaNpSn2I8", "space_group": "P2/m", "property": "electric field gradients and quadrupole couplings", "method": {"name": "r²SCAN+U (U = 1 eV on Np)", "program": "dft", "known_error": "In our tests on 74 crystals, none a known magnet or with a U, 83 quadrupole couplings lay typically 10% from the measured ones, but small ones can be far off, and in four salts with nearly degenerate d orbitals Fe's Mössbauer splittings were mostly 1.6 to 3 times too large."}, "notes": ["The gradients are for atoms at rest. Vzz is the tensor's principal value of largest size. A coupling is the size of eQVzz/h, for the isotope's tabulated quadrupole moment Q (Stone, IAEA, INDC(NDS)-0833, 2021). A site's number counts its element's sites in the structure's order.", "Spin–orbit coupling is left out, which can move the gradients at and beside Np, Sn and I. In our tests it moved some heavy elements' by next to nothing, and Bi's in Bi₂Se₃ by over half.", "The gradients are those of the magnetic state, whose order, uneven filling of the orbitals or slight distortion can give a site a gradient or an asymmetry that the structure's symmetry forbids. Where it makes a site's atoms differ, the largest is given. An NQR line leaves out the hyperfine field of that order, which would split it.", "The remaining notes are on the crystal's structure and ground state.", "The ground state's moments on neptunium are the spins alone, without the orbital moments that spin–orbit coupling brings. The real moments on neptunium, and their order, may be quite different, or they may vanish.", "With spin–orbit coupling a gap in r²SCAN+U is usually too narrow, so it needn't be nearer the real one than the gap without.", "r²SCAN+U can choose the wrong magnetic order, or give one to a crystal that really has none."], "caution": "The crystal's structure or ground state is in some doubt; see the notes after the results.", "values": {"sites": {"Na": {"Vzz_1e21_V_per_m2": 0.44, "asymmetry": 0.03, "isotope": "23Na", "quadrupole_coupling_size_MHz": 1.11, "highest_NQR_line_MHz": 0.555}, "Np": {"Vzz_1e21_V_per_m2": null}, "Sn": {"Vzz_1e21_V_per_m2": 3.39, "asymmetry": 0.73}, "I1": {"Vzz_1e21_V_per_m2": -32.6, "asymmetry": 0.01, "Vzz_axis": "at 88° to its shortest bond (to Sn)", "isotope": "127I", "quadrupole_coupling_size_MHz": 543, "highest_NQR_line_MHz": 163}, "I2": {"Vzz_1e21_V_per_m2": -23.3, "asymmetry": 0.57, "Vzz_axis": "at 80° to its shortest bond (to Np)", "isotope": "127I", "quadrupole_coupling_size_MHz": 387, "highest_NQR_line_MHz": 110}, "I3": {"Vzz_1e21_V_per_m2": 24.0, "asymmetry": 0.68, "Vzz_axis": "at 36° to its shortest bond (to Np)", "isotope": "127I", "quadrupole_coupling_size_MHz": 399, "highest_NQR_line_MHz": 111}}}, "structure": {"cell": {"a": 7.293, "b": 9.213, "c": 7.726, "beta": 91.04}, "sites": [["Na", "1a", 0, 0, 0], ["Np", "1b", 0, 0.5, 0], ["Sn", "2l", 0.5, 0.2415, 0.5], ["I", "2m", 0.2598, 0, 0.6505], ["I", "2n", 0.2409, 0.5, 0.6671], ["I", "4o", 0.2496, 0.2531, 0.1541]], "relaxed_in": "r²SCAN+U (U = 1 eV on Np)", "starting_structure": "a calculated one from the Alexandria database"}, "ground_state": {"method": "r²SCAN+U", "program": "dft", "energy_above_hull_meV_per_atom": 34, "magnetic_order": "ferromagnetic", "kind_of_order_is_decided_in_this_method": false}, "notes_on_the_results": {"notes": ["In 10²¹ V/m², Vzz comes out as +3.92 (asymmetry 0.65) at Np. That isn't given as a value, since the f shell may be partly filled, and this calculation can't be relied on for which of its orbitals are filled.", "By Löwdin's projections, I1's p orbital along the axis of Vzz holds 1.94 electrons, and the two across it 1.68 each on average; I2's p orbital along the axis of Vzz holds 1.88 electrons, and the two across it 1.70 each on average; I3's p orbital along the axis of Vzz holds 1.65 electrons, and the two across it 1.85 each on average. These counts move charge from anions to cations, so they compare only between sites with like neighbours, and to about 0.03 electron. In our tests such counts followed large changes of a gradient, but not always those of about 10%.", "The remaining notes are on the crystal's structure and ground state.", "The magnetic order is undecided, since the lowest states are too close to rank with confidence. The spins lie 7.3 Å or more apart and hardly couple, so they would be paramagnetic at all but the lowest temperatures.", "The electrons with a U may settle in several states, and this is the lowest that a search found in this cell."]}, "run_times": {"this_property": ["r²SCAN+U single point with electric field gradients (12 atoms, 72 k-points, spin-polarised): 80 s on 16 vCPUs (Intel Xeon).", "r²SCAN+U single point (12 atoms, 72 k-points, spin-polarised): 94 s on 16 vCPUs (Intel Xeon).", "Together these used 46 vCPU-minutes."]}}